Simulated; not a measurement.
{"formula": "Pd3Pt2Ag3", "space_group": "Immm", "property": "optical response and colour of a metal", "method": {"name": "r²SCAN", "program": "dft", "known_error": "In our tests on 21 metals, its reflectance near 633 nm missed the measured one by 4 percentage points in the median, but by 19 to 28 in copper, TiN and AuAl₂, and in an earlier test by 38 in VN."}, "notes": ["The spectrum is that of independent particles, without local fields or spin–orbit coupling. The free electrons' damping isn't calculated, but taken as 0.1 eV. The transitions between bands are smeared by 0.1 eV, and their lifetimes, which would smooth peaks and dips, are left out.", "A reflectance is a flat surface's at normal incidence, and the colour is that of its mirror reflection in daylight. They and ε are means over polarisations. The film is free-standing and has that mean ε, and the sunlight is AM1.5G. The sphere is far smaller than the wavelength, and a value for a range is a mean over photon energy.", "r²SCAN puts the filled d bands of Ag too high, so any transitions from them begin too low, in a true metal by some tenths of an eV.", "The lowest plasmon is taken as the first energy at which ε₁ rises through zero with an ε₂ under 2, or under 5 if that zero is sharp. The strongest peak of energy loss can lie far higher. Over 8 eV ε₁ often grazes zero, so the plasmon can be many eV wide, and another zero could have counted. Its energy hasn't been tested against measurement."], "values": {"unscreened_plasma_energy_of_free_electrons_eV": 5.35, "least_unscreened_plasma_energy_over_polarisations_eV": 4.55, "polarisation_of_plasmon_and_onset": "along a", "lowest_plasmon_eV": 22.35, "interband_onset_eV": null, "reflectance_percent": {"450 nm": 58, "550 nm": 64, "633 nm": 67, "650 nm": 67}, "permittivity_at_633_nm": {"ε1": -11, "ε2": 18}, "interband_ε2": {"0.5 eV": 85, "0.75 eV": 54, "1 eV": 38, "1.25 eV": 32, "1.5 eV": 25, "2 eV": 17, "3 eV": 10, "5 eV": 4.8}, "plasmonic_quality_−ε1/ε2_at_633_nm": 0.62, "colour_CIELAB": {"L*": 84, "a*": 0, "b*": 5, "C*": 5}, "sunlight_absorbed_by_an_opaque_piece_percent": 31, "daylight_through_a_10_nm_film_percent": 26, "width_of_hyperbolic_range_eV": 0.0, "absorption_of_a_small_sphere_in_water_um2_per_um3": {"400 to 700 nm": 19, "700 to 1350 nm": 4.0}, "mean_interband_ε2_from_800_to_2500_nm": 43}, "structure": {"cell": {"a": 3.919, "b": 3.973, "c": 16.2}, "sites": [["Pd", "2a", 0, 0, 0], ["Pd", "4j", 0.5, 0, 0.1262], ["Pt", "4i", 0, 0, 0.2489], ["Ag", "2c", 0.5, 0.5, 0], ["Ag", "4j", 0.5, 0, 0.3757]], "relaxed_in": "r²SCAN", "starting_structure": "a calculated one from the Alexandria database"}, "ground_state": {"method": "r²SCAN", "program": "dft", "energy_above_hull_meV_per_atom": 42, "magnetic_order": "none"}, "notes_on_the_results": {"notes": ["The free electrons' plasma energy is 5.35 eV (5.8 along a, 5.6 along b and 4.6 along c). The plasmon is given for light polarised along a, where the crystal conducts best. That polarisation's ε₁ first rises through zero at 6.88 eV, but with an ε₂ of 2.6 that is too damped to count as a plasmon. With such a loss a zero counts only if its width is under a fifth of its energy, and this one's width is 4.20 eV. The lowest zero that is sharp, or has little loss, is the plasmon at 22.35 eV.", "For light polarised along a, the ε₂ of the transitions between bands is already over 1 at 0.3 eV, the lowest energy that is looked at, so no onset is given. A clear window, in which it stays under 1 just above the plasmon, is looked for only where the plasmon lies under 5 eV.", "At 633 nm, depending on the polarisation, it reflects 70% along a, 68% along b and 62% along c, a contrast of 8 points.", "The absorption of a small sphere of it in water has no strong, clear peak between 0.5 and 5 eV, but rises to 99 μm² per μm³ by 5 eV. The sphere's plasmon needs ε₁ near −3.5 and a small ε₂.", "From 6.83 eV to 6.98 eV, ε₁ is negative for one polarisation and positive for another. But to count as hyperbolic it has to be larger in size than ε₂ in both, and no such range is 0.05 eV wide. Within that stretch it comes nearest at 6.91 eV, where ε is 0.03 + 2.6i along a, −0.08 + 2.7i along b and 0.09 + 2.7i along c."]}, "run_times": {"this_property": ["r²SCAN single point with independent-particle optics (8 atoms, 512 k-points, 139 bands, k·p interpolation between the k-points): 3.4 min on 4 vCPUs (AMD EPYC)."]}}